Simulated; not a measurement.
{"formula": "KY(TeO3)2", "space_group": "Pnma", "property": "effective masses", "method": {"name": "r²SCAN without spin–orbit coupling or phonons, as the bare bands' conductivity masses, averaged over each edge's carriers at 300 K", "program": "The DFT code and BoltzTraP2 26.3.1", "known_error": "In our tests against HSE06 with spin–orbit coupling, r²SCAN's mean masses were 8% off for the electrons of 12 semiconductors and 13% off for the holes of nine, which were mostly too light."}, "notes": ["A carrier's mass is the harmonic mean over directions.", "The distance to the next band is the least at one k-point, among the states within 0.1 eV of the edge.", "The remaining notes are on the crystal's structure and ground state.", "The gap in r²SCAN is typically 20 to 30% too narrow, by our tests."], "values": {"electron_mass_mₑ": 1.7, "electron_masses_by_direction_mₑ": {"along b": 1.1, "along a": 1.8, "along c": 2.9}, "electron_density_of_states_mass_mₑ": 1.8, "effective_density_of_conduction_states_at_300_K_per_cm3": 5.8e+19, "conduction_bottom_at": "Γ", "distance_to_the_next_conduction_band_eV": 0.03, "hole_mass_mₑ": 1.8, "hole_masses_by_direction_mₑ": {"along a": 0.99, "along c": 2.3, "along b": 4.7}, "hole_density_of_states_mass_mₑ": 2.1, "effective_density_of_valence_states_at_300_K_per_cm3": 7.8e+19, "valence_top_at": "Γ", "distance_to_the_next_valence_band_eV": 0.24}, "structure": {"cell": {"a": 13.617, "b": 6.013, "c": 8.601}, "sites": [["K", "4c", 0.1277, 0.25, 0.002], ["Y", "4c", 0.4086, 0.25, 0.7882], ["Te", "4c", 0.1975, 0.25, 0.5055], ["Te", "4c", 0.4205, 0.25, 0.2205], ["O", "4c", 0.3318, 0.25, 0.5534], ["O", "4c", 0.4791, 0.25, 0.0242], ["O", "8d", 0.0099, 0.5135, 0.8065], ["O", "8d", 0.2012, 0.0106, 0.368]], "relaxed_in": "r²SCAN", "starting_structure": "a measured one from the Crystallography Open Database"}, "ground_state": {"method": "r²SCAN", "program": "dft", "energy_above_hull_meV_per_atom": 0, "magnetic_order": "none"}, "run_times": {"this_property": ["r²SCAN single point with band energies, 6 runs (40 atoms, 18 k-points): from 21 s (bands at 24 k-points) to 1.7 min (bands at 320 k-points) on 16 vCPUs (AMD EPYC), summing to 7.1 min.", "BoltzTraP2, band interpolation and Boltzmann transport (40 atoms, 8 bands, 654 irreducible k-points): 19 s on 4 vCPUs (Intel Xeon).", "Together these used 1.9 vCPU-hours."]}}